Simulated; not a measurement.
{"step": "CFO* → CF* + O*", "face": "Rh(211)", "about": "Part of a network of reactions for the thermal atomic layer deposition of Rh on itself. The slab was cut from the crystal at rev-vdW-DF2's lattice (a = 3.811 Å), and is 8.4 Å thick, with its lowest 50% of atoms held. It has (111) terraces three atoms wide, between (100) steps. In rev-vdW-DF2's tests of this slab with Cl, CO and an adatom, a finer k-mesh than the energies' moved an energy of adsorption by up to 0.02 eV (1.3%), a wider cell (where the site was the same) by 0.006 eV (0.4%), and more held layers by 0.03 eV (1.7%), where the percentages are of those energies' mean size. The clean slab has no moment in rev-vdW-DF2, but r²SCAN+rVV10 has a magnetic state that is 2 meV an atom lower, which isn't used.", "method": "Plane-wave PAW DFT in our DFT code. rev-vdW-DF2 made the structures and vibrations, from starts that learned potentials proposed, and r²SCAN+rVV10, optB88-vdW and RPBE are single points on those structures. optB88-vdW is close kin to rev-vdW-DF2, so their agreement shows little, and RPBE has no dispersion, so it binds large fragments too weakly. A star marks what is adsorbed. Each fragment is alone in its cell on a clean face, where a film that grows is crowded and rough. Energies are electronic, with no zero-point energy unless they say so. The slab is Rh72, with its lowest 36 atoms held, in a cell of 1.07 nm² by 25 Å, with a dipole correction. Its k-mesh is 2×2 shifted for structures and 3×3 for energies, which are extrapolated from a Gaussian smearing of 0.2 eV. Each energy had a search for lower electronic states. rev-vdW-DF2's also tested for a magnet, and the other methods have spin only where it found one. Wavenumbers are with the slab held still, so by the reduced mass the stretch of a bond to one of its atoms is too low, by up to about half where that atom is much the lighter. Reactants and products are each at their lowest found, and apart, from runs that aren't among those timed here. Atoms count as bonded within 1.22 times the sum of their covalent radii plus 0.1 Å, and hollows of different stacking aren't told apart.", "search": "The learned potential PET-MAD began 18 scans and 40 guesses with the bonds half made, and refined the lowest, which it also tried at 24 other places. Another learned potential climbed from 32 copies of the lowest tops. DFT tried 4 of the lowest paths, and a lower one may exist. Moves between sites and conformers are taken to be faster than the step. One calculator jumped between all these structures, which is the likely cause of any warning on its trajectory's energy.", "known_errors": ["Against 15 barriers of small molecules on Ru, Rh, Ir and NiAl, derived from measurements (three are those of functionals that match molecular beams, one of them RPBE), the mean absolute error was 0.41 eV (46% of the mean size) in rev-vdW-DF2, 0.50 (55%) in r²SCAN+rVV10, 0.35 (39%) in optB88-vdW and 0.16 (18%) in RPBE. On average rev-vdW-DF2 put the 7 from the gas 0.56 eV (77%) too low, the 5 splittings on the surface 0.29 eV (31%) too low and the 3 recombinations 0.28 eV (22%) too high. In rev-vdW-DF2, 29 differences between them of over 0.2 eV (0.87 on average) were 58% off, and 86% had the right sign. So rev-vdW-DF2 missed our pass mark (0.2 eV and 25%, with differences under 50% off and 85% right in sign). RPBE met it. Trends between faces are barely tested. No measured case had a halogen, a precursor or a large ligand, or was on Mo or a silicide.", "A random 162 steps were searched again on PET-MAD alone, about three times as hard and from another seed. In rev-vdW-DF2 its top was over 0.1 eV lower (about 14% of a typical barrier) in 24, and that much higher in 11. Only 10 of the lower ones were converged saddles that lead to the products, and those were at most 0.5 eV lower.", "As a test of the program alone, VASP made r²SCAN+rVV10 single points on the same structures for 1099 steps of smaller fragments without spin. Its barriers differed from our DFT code's by a mean 0.004 eV (0.6% of their mean size), and by at most 0.03."], "outcome": "The top is a saddle that was converged on DFT's forces, with a negative curvature along its mode. DFT relaxations from its two sides gave the structures before and after it. Those could stop at 0.05 eV/Å, so either may be a shelf and no true minimum.", "top_above_the_reactants_eV": {"rev-vdW-DF2": 1.22, "r²SCAN+rVV10": 1.17, "optB88-vdW": 1.28, "RPBE": 1.64, "range": "0.47 eV, 35% of their mean size (0.11 eV without RPBE)"}, "reaction_energy_eV": {"rev-vdW-DF2": -0.09, "r²SCAN+rVV10": -0.1, "optB88-vdW": -0.04, "RPBE": 0.05, "range": "0.15 eV, of values near zero (0.06 eV without RPBE)", "signs": "differ, but only by RPBE's"}, "rates": {"about": "By transition-state theory, at kT/h over the highest in free energy of the top and the two sides, with no tunnelling, diffusion or count of equivalent paths. Where two fragments meet, a constant is per site, and is to be multiplied by both coverages. The adsorbate's atoms vibrate harmonically on a rigid slab, with imaginary modes and those under 50 cm⁻¹ raised to that, which understates the entropy of what is loosely bound.", "°C": [200, 300, 400], "forward": {"rev-vdW-DF2_zero_point_change_to_the_top_eV": -0.06, "rev-vdW-DF2_prefactor_over_the_top_at_300_°C_per_s": "1.1e+12", "log10_rate_constant_per_s": {"rev-vdW-DF2": [-0.3, 1.8, 3.4], "r²SCAN+rVV10": [0.2, 2.3, 3.8], "optB88-vdW": [-1.0, 1.3, 2.9], "RPBE": [-4.8, -1.9, 0.2], "range": [5.0, 4.2, 3.6], "range_without_RPBE": [1.2, 1.0, 0.9]}}, "backward": {"rev-vdW-DF2_zero_point_change_to_the_top_eV": -0.02, "rev-vdW-DF2_prefactor_over_the_top_at_300_°C_per_s": "3.9e+12", "log10_rate_constant_per_s": {"rev-vdW-DF2": [-1.2, 1.2, 2.9], "r²SCAN+rVV10": [-0.8, 1.6, 3.2], "optB88-vdW": [-1.3, 1.1, 2.8], "RPBE": [-4.2, -1.2, 0.8], "range": [3.4, 2.8, 2.4], "range_without_RPBE": [0.5, 0.5, 0.4]}}}, "in_rev-vdW-DF2": {"apart": {"CFO*": "O to 1 Rh; C to 1 Rh", "CF*": "C to 3 Rh", "O*": "O to 2 Rh"}, "along_the_path": {"before": {"eV_against_the_top_on_the_structures_mesh": -0.73, "parting_O1–C2_Å": 1.28, "bonded": "O to 1 Rh; C to 2 Rh"}, "top": {"eV_against_the_top_on_the_structures_mesh": 0.0, "parting_O1–C2_Å": 1.87, "bonded": "O to 3 Rh; C to 2 Rh"}, "after": {"eV_against_the_top_on_the_structures_mesh": -0.39, "parting_O1–C2_Å": 2.94, "bonded": "O to 3 Rh; C to 2 Rh"}}, "at_the_top": {"bonds_to_the_slab_Å": {"O1–Rh(s)": [2.05, 2.05, 2.08], "C2–Rh(s)": [1.95, 1.95]}, "own_bonds_Å": {"C2–F3": 1.31}, "bader_charge_e": -0.83, "bader_charges_e": {"O1": -0.76, "C2": 0.56, "F3": -0.63}, "work_function_eV": {"clean": 5.15, "with_it": 5.24}, "d_band_centre_of_the_bonded_atoms_when_clean_eV": -1.76, "largest_move_of_a_slab_atom_Å": 0.1, "wavenumbers_cm-1": "433i 150 171 329 346 381 511 531 1156", "structure_Å": "O1 0.00 0.00 0.14; C2 -1.03 -1.26 1.06; F3 -0.74 -0.91 2.29; Rh(s) 0.85 -1.15 -1.33; Rh(s) -1.30 0.61 -1.33; Rh(s) 1.22 1.49 -0.66; Rh(s) -2.70 -1.16 0.07; Rh(s) -0.60 -2.88 0.07"}}, "run_times": ["a search for a fragment's poses with the learned potential PET-MAD (75 atoms): 397 s on 16 vCPUs (AMD EPYC).", "a search for a step's saddles with the learned potential PET-MAD (75 atoms): 517 s on 16 vCPUs (Intel Xeon).", "rev-vdW-DF2 search for a saddle and its ends in our DFT code, with the learned potential PET-MAD choosing the steps, 2 runs (75 atoms): 683 to 689 s each on 16 vCPUs (AMD EPYC).", "rev-vdW-DF2 relaxation of a slab in our DFT code (72 atoms): 34 s on 16 vCPUs (AMD EPYC).", "rev-vdW-DF2 single point on a slab in our DFT code, with a search for lower electronic states, 3 runs (72 to 75 atoms): 25 to 449 s each on 16 vCPUs (AMD EPYC, Intel Xeon).", "r²SCAN+rVV10 single point on a slab in our DFT code, with a search for lower electronic states, 2 runs (72 to 75 atoms): 122 to 154 s each on 16 vCPUs (AMD EPYC).", "optB88-vdW single point on a slab in our DFT code, with a search for lower electronic states, 2 runs (72 to 75 atoms): 38 to 116 s each on 16 vCPUs (AMD EPYC, Intel Xeon).", "RPBE single point on a slab in our DFT code, with a search for lower electronic states, 2 runs (72 to 75 atoms): 29 to 65 s each on 16 vCPUs (AMD EPYC, Intel Xeon).", "searches for saddles and their ends with a learned potential, and not DFT (75 atoms): 19 s on one shared H100.", "rev-vdW-DF2 force constants of an adsorbate by finite differences in our DFT code (75 atoms): 354 s on 16 vCPUs (AMD EPYC)."]}